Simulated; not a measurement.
{"formula": "KAlP4O12", "space_group": "C2/m", "property": "Seebeck coefficient against doping and temperature", "of": {"carriers": "holes"}, "method": {"name": "Boltzmann equation at a constant relaxation time, on r²SCAN's bands with spin–orbit coupling", "program": "The DFT code and BoltzTraP2 26.3.1", "known_error": "In our only tests with gaps over 1 eV in r²SCAN, on three oxides and TiCoSb, whose gaps reach 2.2 eV, it fell short of all 14 measured coefficients, typically by a third. Our checks add no k-points between the lines that a note describes, so a value can occasionally be off by several times what they show, above all where many bands cross near an edge, as in a supercell."}, "notes": ["Each mass is that of one parabolic band with as many holes and the same conductivity or Seebeck coefficient.", "The values without an axis are for grains of all orientations side by side. In so low a symmetry the axes are the conductivity's principal ones, which are found anew at each doping and temperature.", "While one sign of carrier conducts, the coefficient depends on how the relaxation time changes with energy, and not on its length. The second set of values has scattering in proportion to the density of states, which in doped crystals missed measurements by more, nearly always falling short, and sometimes had the wrong sign.", "The highest power factor is sought among the dopings of 10¹⁷ to 10²¹ per cm³ that give the coefficient the carriers' own sign, and leave the Fermi level within 0.5 eV of the gap.", "Doping only moves the Fermi level in the static crystal's bands, which is crude at 10²¹ per cm³. Phonon drag and polarons are left out, and whether the crystal can be so doped or so heated isn't calculated.", "The remaining notes are on the crystal's structure and ground state.", "The gap in r²SCAN is typically 20 to 30% too narrow, by our tests."], "caution": "Some of these results are doubtful; see the notes after them.", "structure": {"cell": {"a": 16.679, "b": 12.236, "c": 5.076, "beta": 100.49}, "sites": [["K", "4i", 0.0914, 0, 0.749], ["Al", "4e", 0.25, 0.25, 0], ["P", "8j", 0.0779, 0.2237, 0.1644], ["P", "8j", 0.1907, 0.3787, 0.4703], ["O", "4g", 0, 0.2862, 0], ["O", "4i", 0.3393, 0, 0.6005], ["O", "8j", 0.0546, 0.1224, 0.2854], ["O", "8j", 0.1073, 0.3155, 0.3885], ["O", "8j", 0.1405, 0.2168, 0.9858], ["O", "8j", 0.2198, 0.37, 0.7644], ["O", "8j", 0.2498, 0.3459, 0.2949]], "relaxed_in": "r²SCAN", "starting_structure": "a measured one from the Crystallography Open Database"}, "values": {"net_doping_per_cm3": [1e+18, 1e+19, 1e+20, 1e+21], "seebeck_coefficient_microvolt_per_K": {"300 K": [695, 497, 298, 103], "600 K": [747, 549, 350, 152], "900 K": [777, 578, 380, 181]}, "seebeck_coefficient_with_scattering_by_density_of_states_microvolt_per_K": {"300 K": [691, 493, 296, 100], "600 K": [742, 544, 345, 145], "900 K": [773, 575, 376, 178]}, "seebeck_coefficient_by_axis_microvolt_per_K": {"best conducting": {"300 K": [711, 513, 314, 114], "600 K": [756, 558, 359, 157], "900 K": [782, 583, 384, 184]}, "second": {"300 K": [645, 447, 247, 48], "600 K": [709, 510, 312, 121], "900 K": [753, 555, 357, 164]}, "third": {"300 K": [664, 465, 265, 64], "600 K": [720, 521, 323, 128], "900 K": [756, 558, 360, 163]}}, "conductivity_over_relaxation_time_1e18_per_ohm_m_s": {"300 K": [0.0025, 0.025, 0.24, 2.0], "600 K": [0.0018, 0.018, 0.17, 1.5], "900 K": [0.0014, 0.014, 0.14, 1.2]}, "conductivity_over_relaxation_time_by_axis_1e18_per_ohm_m_s": {"best conducting": {"300 K": [0.0053, 0.053, 0.53, 4.8], "600 K": [0.0042, 0.042, 0.42, 3.8], "900 K": [0.0034, 0.034, 0.34, 3.1]}, "second": {"300 K": [0.0013, 0.013, 0.12, 0.63], "600 K": [0.00064, 0.0063, 0.061, 0.45], "900 K": [0.00043, 0.0043, 0.042, 0.34]}, "third": {"300 K": [0.00075, 0.0074, 0.071, 0.44], "600 K": [0.00042, 0.0042, 0.04, 0.31], "900 K": [0.00029, 0.0029, 0.028, 0.24]}}, "fermi_level_below_the_valence_band_top_eV": {"300 K": [-0.16, -0.1, -0.04, 0.04], "600 K": [-0.37, -0.25, -0.13, 0.01], "900 K": [-0.59, -0.41, -0.23, -0.03]}, "conductivity_mass_in_electron_masses": {"300 K": [11, 11, 12, 14], "600 K": [16, 16, 16, 19], "900 K": [21, 21, 21, 23]}, "seebeck_mass_in_electron_masses": {"300 K": [4.8, 4.8, 4.7, 3.7], "600 K": [3.6, 3.6, 3.5, 3.1], "900 K": [3.0, 3.0, 3.0, 2.7]}, "highest_power_factor_over_relaxation_time_1e10_W_per_m_K2_s": {"300 K": 2.9, "600 K": 3.7, "900 K": 4.0}, "doping_at_that_power_factor_per_cm3": {"300 K": 4e+20, "600 K": 6e+20, "900 K": 9e+20}, "seebeck_coefficient_at_that_power_factor_microvolt_per_K": {"300 K": 186, "600 K": 191, "900 K": 194}, "gap_of_these_bands_eV": 6.16}, "ground_state": {"method": "r²SCAN", "program": "dft", "energy_above_hull_meV_per_atom": 0, "magnetic_order": "none"}, "notes_on_the_results": {"notes": ["The holes are so heavy that they may hop rather than move in bands, which the calculation assumes.", "The bands have a gap of 6.16 eV, against a gap of 6.16 eV without spin–orbit coupling.", "Within 0.3 eV of their top, the valence bands have maxima at Γ (one valley), at the zone-boundary point k = (1, 0, 0) (one valley, 0.10 eV lower) and at the zone-boundary point k = (0, 0, 0.5) (one valley, 0.29 eV lower). Here k is in the reciprocal axes of the conventional cell. Valleys with a barrier of under 15 meV between them count as one. Where two bands cross, the interpolation can make the crossing look like a valley.", "The sums count the calculated bands' states within 1.2 eV of the band edges, with BoltzTraP2's limit on the Fermi function's argument (fd._FD_XMAX) set to 60. For the second set, our script finds the mean squared velocity at each energy in bins of 0.005 meV, on up to eight randomly shifted k-meshes.", "BoltzTraP2 interpolated the bands from 315 k-points that symmetry leaves distinct, and misses further points near the edges by about 1 meV. The crystal's lattice planes lie up to 9.8 Å apart, so each k-point near a band edge was put on a line of 12 across the zone, at right angles to those planes. As a check, the sums were repeated with lines of half as many, with other random shifts. That changes the given tables of Seebeck coefficients and conductivities by 1% or less, with a coefficient's size taken as at least 86 μV/K and at most 500."]}, "run_times": {"this_property": ["r²SCAN+SOC single point with band energies, 3 runs (36 atoms, 24 k-points): from 13 s (bands at 5 k-points) to 2.6 min (bands at 66 k-points) on 16 vCPUs, summing to 3.2 min.", "r²SCAN+SOC single point with band energies, 2 runs (36 atoms, 24 k-points, bands at 123 k-points): 2.8 to 4.0 min each on 16 vCPUs (Intel Xeon).", "BoltzTraP2, band interpolation and Boltzmann transport, 2 runs (36 atoms, 14 bands): 17 s (148 irreducible k-points) and 18 s (315 irreducible k-points) on 4 vCPUs (Intel Xeon).", "BoltzTraP2, band interpolation and search for valleys (36 atoms, 14 bands, 75 irreducible k-points): 2 s on 4 vCPUs (AMD EPYC).", "Together these used 2.7 vCPU-hours."]}}